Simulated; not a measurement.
{"formula": "Sr2Cu(HSeO3)2(SeO3)2", "space_group": "P-1", "property": "lattice thermal conductivity", "of": {"temperature_K": 600}, "method": {"name": "the phonons' Boltzmann equation with three-phonon, four-phonon and isotope scattering but none by spins, and wave-like tunnelling between branches, on forces from r²SCAN", "program": "The DFT code, phono3py 4.13 and FourPhonon 1.3, with our own scripts for the force constants", "known_error": "In our tests near 300 K, some in PBEsol, crystals that were too anharmonic for this method or had imaginary modes came out at 0.3 to 4 times the measured value."}, "notes": ["The crystal is taken as perfectly ordered, and any mixing of its elements on one kind of site, as in a solid solution, would usually lower the conductivity, and greatly if their masses differ widely.", "The forces are those of the antiferromagnetic state that was calculated, at 0 K. Heat that the spins carry is left out, and so is their scattering of phonons. That scattering would lower the lattice's part, above all where the spins are disordered. In our test at 300 K, MnF₂, MnO and MnTe, and NiO and Fe₂O₃ with a U, came out at 0.7 to 1.4 times their measured conductivities, but Cr₂O₃ at 3.4 times.", "An element's sites are numbered in the order in which the structure lists them.", "Wavevectors q are in the reciprocal axes of the conventional cell.", "The remaining notes are on the crystal's structure and ground state.", "r²SCAN can choose the wrong magnetic order, or give one to a crystal that really has none."], "caution": "Some of these results are doubtful; see the notes after them.", "values": {"conductivity_W_per_m_K": null}, "structure": {"cell": {"a": 5.269, "b": 6.997, "c": 9.157, "alpha": 66.76, "beta": 75.6, "gamma": 80.44}, "sites": [["Sr", "2i", 0.1692, 0.1913, 0.5586], ["Cu", "1a", 0, 0, 0], ["H", "2i", 0.3691, 0.5966, 0.2423], ["Se", "2i", 0.1959, 0.5458, 0.778], ["Se", "2i", 0.3997, 0.0352, 0.185], ["O", "2i", 0.1277, 0.5301, 0.6147], ["O", "2i", 0.1323, 0.7952, 0.7549], ["O", "2i", 0.2034, 0.8689, 0.1708], ["O", "2i", 0.3058, 0.1117, 0.8374], ["O", "2i", 0.3361, 0.9625, 0.3877], ["O", "2i", 0.4459, 0.4514, 0.2787]], "relaxed_in": "r²SCAN", "starting_structure": "a calculated one from the Materials Project"}, "ground_state": {"method": "r²SCAN", "program": "dft", "energy_above_hull_meV_per_atom": 0, "magnetic_order": "antiferromagnetic"}, "notes_on_the_results": {"notes": ["The conductivity isn't settled, since the calculation gives its phonons a mean width of 11.9% of their frequencies, which is too wide for the method, whose limit is 8%. That width may be the method's error, since the crystal has stiff bonds, with phonons up to 3414 cm⁻¹, and where such bonds swing, as in a molecular ion, this method can overstate four-phonon scattering. Without four-phonon scattering, whose calculated rates are unsure once they are so high, the mean width would be 4.3%. The fitted force constants give no imaginary phonon.", "The solution itself came to 1.26 W/(m K), as a mean over directions. That and the figures below may be far off, and count as no values. In our tests, crystals that were too anharmonic mostly came out at 0.4 to 0.9 times their measured conductivities, but CuI at 4 times. The force constants were fitted to the forces in 70 randomly displaced supercells, with Born charges found by perturbation theory with PBEsol+U, on the crystal as relaxed in that, with a U of 7 eV on Cu.", "By direction, the solution came to 1.44 W/(m K) along a, 1.30 along b and 1.07 along c, and its principal values are 0.94, 1.22 and 1.61. The lowest lies 17° from the normal to a and b.", "The heat capacity is 2.56 MJ/(m³ K). In displacements as large as classical thermal motion's, the cubic forces are 24% of the harmonic ones. The strongest bonds set that figure, which says little of a loosely held atom. Over all the modes, most of which carry little heat, the phonons' widths are on average 11.9% of their frequencies, and would be 4.3% without four-phonon scattering. Four-phonon collisions make 26% of the scattering of those that carry the heat.", "Half of the heat is carried by phonons below 37 cm⁻¹, and nine tenths below 177, in a spectrum that reaches 3414 and whose widest gap runs from 1165 to 3382. Half is carried by free paths of over 10 nm, in modes that hold 0.48% of the heat capacity. Half is carried by phonons that are faster than 2.2 km/s, and half by those that live longer than 4.1 ps. These medians follow whichever modes still carry the heat, so more scattering can raise them.", "By frequency, in steps of 50 cm⁻¹ from zero, the shares of the heat are 68, 16, 4, 2, 2, 1, 1 and 1%, with 5% above 400. By branch, counted from the lowest at each wavevector, the first 6 carry 28, 29, 19, 2, 2 and 1%, and the other 57 together 18%.", "These are the 8 modes with the largest shares of the heat on this mesh of 315 wavevectors, each with its number of equivalent wavevectors, its frequency, speed and lifetime, and their joint share: branch 2 at q = (0, 1/7, 1/7), ×2, 19 cm⁻¹, 2.6 km/s, 27 ps, 3.9%; branch 1 at q = (0, 1/7, 1/7), ×2, 17 cm⁻¹, 2.8 km/s, 17 ps, 3.0%; branch 2 at q = (1/9, 0, 0), ×2, 19 cm⁻¹, 2.5 km/s, 21 ps, 3.0%; branch 3 at q = (0, 0, 1/5), ×2, 31 cm⁻¹, 3.6 km/s, 8.5 ps, 2.5%; branch 3 at q = (0, 1/7, 1/7), ×2, 28 cm⁻¹, 3.9 km/s, 7.3 ps, 2.5%; branch 3 at q = (0, 1/7, −2/35), ×2, 32 cm⁻¹, 3.7 km/s, 6.6 ps, 2.2%; branch 2 at q = (0, 0, 1/5), ×2, 19 cm⁻¹, 2.4 km/s, 15 ps, 2.0%; branch 3 at q = (1/9, 0, 0), ×2, 36 cm⁻¹, 4.4 km/s, 4.5 ps, 1.9%. The modes nearest Γ also stand for the longer waves that the mesh misses, so their shares, and those of the lowest frequencies, depend on the mesh. The four-phonon rates are sampled at random, so the lifetime and share of a mode that is scattered mostly that way can be far off.", "It would be 25% higher without four-phonon scattering, the same with one isotope of each element, and the same by relaxation times. Tunnelling between modes gives 44% of it, or 0.55 W/(m K), which is left out of the shares of the heat above. Our own correction for the longest sound waves, which phono3py's mesh samples poorly, gives 10% of the conductivity. In grains of 100 nm, whose walls scatter every phonon, it is 1.15 W/(m K), or 91% as much. That includes 0.56 W/(m K) of tunnelling, which was calculated again with the walls' scattering added to the modes' widths. Of the heat in those grains, tunnelling aside, half is carried below 41 cm⁻¹ and nine tenths below 215, and the lowest three branches carry 72%. With tunnelling, the conductivity within such a grain is 1.34 W/(m K) along a, 1.19 along b and 0.94 along c. Tunnelling isn't calculated again for the mean values without four-phonon scattering and with one isotope of each element, but is held at 0.55 W/(m K).", "By the fitted force constants, the lowest optical mode at Γ is 76 cm⁻¹, moving the atoms mostly along a, with 46% of its kinetic energy on Se (40% on Se1), 40% on O (16% on O2) and 13% on Sr; and the lowest mode of the waves that double the cell, at q = (0, 0, 1/2), is 24 cm⁻¹, moving the atoms mostly along b, with 41% of its kinetic energy on Se (23% on Se1 and 18% on Se2), 32% on Sr and 27% on O. Under 40 cm⁻¹ the fit can be off by tens of cm⁻¹, and can hide a weak instability. A mode can be low because its atoms are heavy, so these shares needn't show which atom is held most loosely.", "At 600 K its phonons are strongly damped. Heat then also shifts their frequencies, which is left out, and can change the value by a third or more. The widths and the four-phonon share may be too high, and the conductivity too low, since the crystal has stiff bonds, with phonons up to 3414 cm⁻¹, and where such bonds swing, as in a molecular ion, this method can overstate four-phonon scattering. Hydrogen's zero-point motion is large, and its effect on the force constants is left out. In our test, r²SCAN gave LiH 1.5 times its measured conductivity, and NaH 3 times a pressed pellet's.", "A separate calculation of its harmonic spectrum, by frozen waves, found no imaginary mode at its own wavevectors.", "The remaining notes are on the crystal's structure and ground state.", "Learned potentials relaxed some other structures of this formula and put them higher, and DFT didn't calculate them, so one may still be lower.", "Without a U, the gap in r²SCAN of a compound with moments on an open d shell can be several times too narrow."]}, "run_times": {"this_property": ["Drawing of randomly displaced supercells: 7 s on 4 vCPUs (AMD EPYC).", "r²SCAN single point, 74 runs (spin-polarised): from 36 s (126 atoms, 6 k-points) to 3.8 min (210 atoms, 4 k-points) on 16 vCPUs, summing to 1.8 h.", "PBEsol+U single point, 3 runs (42 atoms, spin-polarised): from 12 s (18 k-points) to 55 s (80 k-points) on 16 vCPUs (AMD EPYC), summing to 83 s.", "PBEsol+U search for the lowest filling of the orbitals (42 atoms, 6 k-points, spin-polarised, light settings): 45 s on 4 vCPUs (AMD EPYC).", "PBEsol+U relaxation (42 atoms, 18 k-points, spin-polarised, 10 steps): 50 s on 16 vCPUs (AMD EPYC).", "PBEsol+U single point with band energies, 3 runs (42 atoms, 80 k-points, spin-polarised): from 48 s (bands at 30 k-points) to 1.8 min (bands at 104 k-points) on 16 vCPUs (AMD EPYC), summing to 3.8 min.", "PBEsol+U DFPT permittivity and Born charges with their ground state (42 atoms, 30 k-points, further k-points of its own for the field's response, spin-polarised): 1.7 min on 16 vCPUs (AMD EPYC).", "phono3py and FourPhonon, phonon Boltzmann transport with three-phonon scattering and randomly sampled four-phonon processes, after a fit of force constants to given forces (21 atoms, 315 three-phonon q-points): 17 min on 16 vCPUs (AMD EPYC).", "Together these used 36 vCPU-hours."]}}